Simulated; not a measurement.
{"series": "About 7.5 foreign atoms per nm² between two crystals of Ni2Al3(11-20)", "what_changes": "their element", "about": "These values are gathered from the members' own records, and the series may have further members that aren't given here. A pair of members is compared in the methods that have both. The methods disagree on it if two put it in opposite orders, each by more than any stated margin, and it's otherwise too close to tell if one is within that margin. Signs are counted likewise. A percentage is null where the mean size is within the margin. Agreement between methods doesn't show that they're right.", "quantities": [{"quantity": "the specific resistance at 300 K, in fΩ m²", "methods_and_checks": ["Landauer transmission at zero bias between perfect leads, by plane-wave DFT, with every method on one structure. The value is 1/G − (1/G₁ + 1/G₂)/2, where G₁ and G₂ are the ballistic conductances of the two leads alone. A join with foreign atoms is in the lowest form that was found with the conductors' faces free to rearrange, and not as a process would leave it. Leads of one conductor are aligned or twinned, so their clean join has no ordinary grain boundary and little or no resistance, whereas two conductors' has its own. Its values can differ twofold between nearly tied forms, or between repeats. This method missed its lab check. On sharp joins of 27 pairs of elemental metals, the main method differed from the resistances measured in cold, mostly sputtered multilayers by a factor of 1.8 on average, with 16 too high, and several off by over threefold. A magnet counted by a quarter of the sum of its two spins' resistances. Without the 4 pairs that mix most in those samples the mean factor was 1.6. Where two pairs' measurements differ by over 75%, it ordered them rightly 83% of the time. Through a layer of h-BN it was many orders of magnitude under the one measurement, whose transferred sheet may not have been in clean contact. We found no usable measurement for a conducting liner, a residue or a compound's join."], "agreement": {"margin": 0.02, "all methods": {"on_each_pair's_order": {"agree": 3, "disagree": 0}}, "PBEsol against r²SCAN": {"on_each_pair's_order": {"agree": 3, "disagree": 0}, "mean_difference": -0.277, "mean_absolute_difference_as_percent_of_the_mean_size": 9.9}, "LAK against r²SCAN": {"on_each_pair's_order": {"agree": 3, "disagree": 0}, "mean_difference": 0.197, "mean_absolute_difference_as_percent_of_the_mean_size": 7.0}}}, {"quantity": "the least work of separation that was found, with the foreign atoms free to take either face, in J/m²"}]}